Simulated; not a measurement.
{"material": "amorphous SiO₂/largely crystalline HfO₂ with an oxide layer of 50% Sc and 50% Sr", "family": "dipole layers between amorphous silica and largely crystalline hafnia", "design": {"dopant": "Sr", "codopant": "Sc", "share": 50}, "added_cations_1e14_per_cm2": {"Sc": 3.63, "Sr": 3.63}, "method": "Learned potentials made this structure. NEP89 quenched the two films, and PET-MAD relaxed them, and then, with every mass set to 25 u, melted the middle of the stack at 5000 K, held it at 3200 K for 4.5 ps, cooled it to 1400 K in 9 ps and then to 100 K, and relaxed it. r²SCAN at 500 eV (PAW, Γ point, dipole correction) then relaxed it for up to 12 steps, towards 0.12 eV/Å. Atoms tagged 0 stayed where the potentials put them, and those tagged 2 moved as one body. The undoped stacks' and crystalline oxides' values were calculated beforehand in the DFT code, with the same PAW files. A threshold shift is the vacuum step of a blank, which is the same stack with a layer of HfO₂, less this stack's.", "check_against_measurements": "This method missed its check: for six elements, differences between mean shifts were 0.32 V off, where 0.25 was allowed and predicting no change gives 0.44. That supports a large change's direction, and not its size. The other quantities are unchecked. Measured with Sc alone, in other stacks: −0.05 V for a whole film of its oxide, with fixed charge taken out (Adachi et al., ECS Transactions 11(4), 157, 2007). Measured with Sr alone, in other stacks: the most negative of five caps of unknown dose (Kirsch et al., Applied Physics Letters, 2008), whose shifts were 0.25 to 0.6 V in size (Sivasubramani et al., VLSI Symposium 2007).", "limits": "There is no silicon channel, gate metal or fixed charge, and the layer was put at the interface by hand. The potentials have no explicit long-range electrostatics. PET-MAD's energies favour large dipoles more than r²SCAN's do, so it probably exaggerates differences between layers. The slab's free faces can set its gap. The melt's height is fixed by an assumed volume for each oxide, which the added thickness mostly repeats.", "note": "This is one small glass. Its step scatters from glass to glass by 0.6 to 1.2 V, depending on the layer, so only the mean of many is a prediction. A state's shares are as the DFT code divides it among the atoms, and another division would give other shares.", "zero_of_the_shifts": "The blank only adds HfO₂ to HfO₂, which should shift nothing, yet its vacuum step lies 0.26 ± 0.05 V from that of the stack with no layer, for an unknown cause. So the zero of these shifts is unsure by about that much, and those from the blank were mostly more negative than the measured ones.", "threshold_shift_of_all_cells_V": {"mean": -0.715, "standard_error": 0.079, "cells": 128, "mean_from_the_stack_with_no_layer": -0.45}, "r2SCAN": {"vacuum_step_hafnia_less_silica_eV": -0.991, "slab_gap_eV": 4.386, "highest_filled_state_shares": {"O": 0.95, "Si": 0.03, "Hf": 0.0, "Sc": 0.01, "Sr": 0.01}, "lowest_empty_state_shares": {"O": 0.51, "Si": 0.02, "Hf": 0.14, "Sc": 0.13, "Sr": 0.2}, "threshold_shift_V": -0.299, "largest_force_left_eV_per_angstrom": 0.092, "dopants": {"Sc": {"effective_coordination_number": 4.61, "oxygen_bond_angstrom": 2.075, "share_of_its_oxygens_on_Si": 0.53, "share_of_its_oxygens_on_Hf": 0.47}, "Sr": {"effective_coordination_number": 4.93, "oxygen_bond_angstrom": 2.49, "share_of_its_oxygens_on_Si": 0.65, "share_of_its_oxygens_on_Hf": 0.4}}, "Si_O_Si_bridges": 42, "oxygens_on_one_Si": 12, "O_O_bonds": 0}, "structure_from_the_learned_potentials": {"cell_angstrom": [10.5, 10.5, 29.0], "elements": "O Si O Si O O O Si Si Si Si O O O O O O O Si O O O O O O O O Si Si O O O Si Si Si Si O O O O O Si O Si Si O O Si O O O Si Si Si O O Si O O O O O O O O O O Si Si O O Si O O O Hf Hf O O O O Hf Hf O O Hf O O O Hf Hf O Hf O O O O O O Hf Hf Hf O Hf Hf O O O O O O O O O Hf Hf Hf O O O O Hf Hf O O O Hf O O Hf O Hf Hf O Hf O O O O Hf O O O O O Sc O O Sc Sc Sr Sr O O Sr O O Sr O O O Sc", "tags": "000111001000100001110011001000101100001100001110000111111100111110111110122111221122221221111121112222111211111111122221222222111121212122122222111111111111111111", "positions_angstrom": [[5.39, 8.342, 5.816], [2.246, 3.444, 5.899], [2.34, 6.485, 7.883], [4.775, 0.814, 12.389], [8.905, 5.381, 10.564], [1.204, 10.497, 12.789], [1.194, 2.421, 5.182], [0.856, 8.887, 6.398], [7.645, 4.472, 10.118], [4.861, 2.137, 6.514], [2.404, 6.354, 6.254], [0.125, 1.775, 7.507], [9.965, 9.351, 10.26], [1.341, 10.381, 5.96], [5.27, 7.155, 8.131], [6.27, 3.005, 6.526], [5.158, 4.375, 8.374], [2.98, 5.561, 12.614], [2.679, 2.321, 10.921], [2.551, 8.199, 13.285], [3.773, 2.955, 5.607], [7.704, 4.504, 8.41], [0.514, 10.069, 15.139], [0.869, 4.678, 14.037], [3.962, 6.274, 5.886], [1.108, 8.76, 7.995], [2.284, 7.875, 10.256], [6.443, 4.4, 7.379], [5.823, 9.786, 6.429], [7.312, 9.922, 5.84], [7.769, 0.314, 10.431], [1.628, 7.661, 5.659], [3.498, 6.904, 13.438], [7.133, 1.727, 10.843], [0.986, 2.712, 8.487], [5.941, 8.342, 8.987], [6.418, 5.698, 6.386], [5.719, 9.681, 8.058], [3.702, 1.092, 11.184], [10.108, 1.909, 14.024], [4.353, 1.982, 8.065], [0.433, 1.247, 6.003], [5.031, 0.62, 5.956], [8.786, 10.09, 6.393], [8.839, 8.51, 13.218], [5.358, 8.172, 10.474], [5.221, 9.774, 12.414], [1.553, 7.498, 8.897], [9.752, 8.802, 6.13], [9.444, 0.815, 5.541], [1.853, 4.984, 5.564], [1.636, 4.594, 12.649], [10.412, 5.245, 10.038], [5.822, 8.346, 12.059], [1.63, 1.911, 9.758], [2.096, 3.065, 12.221], [10.435, 0.396, 13.783], [6.106, 2.205, 9.701], [0.121, 3.906, 9.134], [8.699, 10.322, 8.008], [7.554, 8.398, 9.28], [8.804, 8.143, 14.826], [3.802, 6.352, 14.93], [0.239, 6.59, 9.231], [3.683, 3.449, 10.223], [2.088, 3.343, 7.498], [0.849, 5.131, 11.34], [8.596, 9.688, 9.518], [4.838, 2.997, 9.182], [8.126, 3.016, 10.89], [6.282, 4.968, 10.721], [5.295, 6.881, 6.529], [7.37, 8.232, 12.498], [7.762, 0.498, 23.814], [7.433, 9.248, 22.001], [4.617, 5.687, 19.643], [7.26, 0.782, 18.482], [8.566, 5.488, 18.39], [10.202, 0.503, 23.763], [4.905, 9.255, 21.805], [0.774, 6.086, 18.036], [4.698, 2.451, 19.768], [1.071, 3.998, 22.29], [2.51, 3.997, 23.816], [4.952, 7.503, 23.763], [8.907, 5.749, 23.39], [5.836, 2.334, 18.04], [7.761, 3.998, 23.818], [2.184, 2.248, 22.002], [10.233, 2.112, 19.592], [7.334, 7.255, 18.512], [7.297, 0.466, 16.499], [4.323, 7.722, 16.333], [2.889, 0.746, 16.258], [2.511, 0.498, 23.816], [8.471, 2.583, 18.629], [8.899, 0.308, 19.522], [0.958, 2.011, 18.055], [7.434, 2.25, 22.002], [3.656, 5.748, 23.391], [3.657, 9.247, 23.39], [6.321, 4.0, 22.291], [3.651, 9.0, 17.953], [10.118, 5.825, 19.629], [10.014, 9.186, 19.686], [2.183, 9.248, 22.001], [3.527, 3.992, 19.491], [6.073, 7.459, 20.117], [0.872, 9.266, 18.096], [0.368, 3.991, 20.109], [1.953, 7.742, 16.292], [6.055, 3.982, 20.205], [3.572, 7.516, 20.008], [3.583, 6.235, 17.794], [7.242, 4.001, 17.799], [1.07, 0.499, 22.29], [8.907, 2.249, 23.391], [10.202, 4.004, 23.76], [10.156, 2.256, 21.806], [8.831, 7.545, 19.915], [7.762, 7.498, 23.815], [1.071, 7.499, 22.288], [8.907, 9.248, 23.39], [2.511, 7.497, 23.814], [10.155, 9.258, 21.804], [10.155, 5.757, 21.804], [4.822, 9.252, 19.663], [0.867, 7.525, 20.158], [0.86, 0.41, 20.171], [2.17, 7.535, 18.492], [2.184, 5.747, 22.001], [2.144, 0.438, 18.017], [6.321, 7.499, 22.29], [8.879, 8.505, 17.486], [6.32, 0.498, 22.289], [4.476, 9.287, 15.202], [7.434, 5.748, 22.004], [10.202, 7.504, 23.76], [3.636, 0.688, 19.344], [3.656, 2.248, 23.392], [4.906, 2.254, 21.807], [4.951, 4.003, 23.762], [4.952, 0.5, 23.762], [4.905, 5.757, 21.806], [7.42, 3.816, 15.926], [2.718, 10.081, 14.496], [6.044, 0.603, 20.172], [6.323, 7.538, 16.588], [0.102, 8.459, 16.182], [7.505, 9.045, 16.112], [8.93, 3.81, 13.95], [5.219, 1.457, 15.753], [6.468, 9.316, 18.439], [10.089, 7.758, 12.574], [4.166, 5.928, 10.354], [4.96, 7.148, 12.713], [6.053, 5.617, 18.226], [2.013, 5.005, 16.238], [6.199, 1.628, 12.201], [9.073, 10.132, 13.229], [4.001, 1.124, 13.744], [0.921, 8.824, 11.607]]}, "structure_after_r2SCAN": {"cell_angstrom": [10.5, 10.5, 29.0], "elements": "O Si O Si O O O Si Si Si Si O O O O O O O Si O O O O O O O O Si Si O O O Si Si Si Si O O O O O Si O Si Si O O Si O O O Si Si Si O O Si O O O O O O O O O O Si Si O O Si O O O Hf Hf O O O O Hf Hf O O Hf O O O Hf Hf O Hf O O O O O O Hf Hf Hf O Hf Hf O O O O O O O O O Hf Hf Hf O O O O Hf Hf O O O Hf O O Hf O Hf Hf O Hf O O O O Hf O O O O O Sc O O Sc Sc Sr Sr O O Sr O O Sr O O O Sc", "tags": "000111001000100001110011001000101100001100001110000111111100111110111110122111221122221221111121112222111211111111122221222222111121212122122222111111111111111111", "positions_angstrom": [[5.39, 8.342, 5.816], [2.246, 3.444, 5.899], [2.34, 6.485, 7.883], [4.727, 0.747, 12.379], [8.87, 5.393, 10.53], [1.047, 10.432, 12.853], [1.194, 2.421, 5.182], [0.856, 8.887, 6.398], [7.618, 4.468, 10.12], [4.861, 2.137, 6.514], [2.404, 6.354, 6.254], [0.125, 1.775, 7.507], [9.945, 9.34, 10.271], [1.341, 10.381, 5.96], [5.27, 7.155, 8.131], [6.27, 3.005, 6.526], [5.158, 4.375, 8.374], [2.879, 5.483, 12.578], [2.666, 2.279, 10.904], [2.4, 8.125, 13.228], [3.773, 2.955, 5.607], [7.704, 4.504, 8.41], [0.355, 9.946, 15.195], [0.71, 4.564, 13.96], [3.962, 6.274, 5.886], [1.108, 8.76, 7.995], [2.265, 7.857, 10.267], [6.443, 4.4, 7.379], [5.823, 9.786, 6.429], [7.312, 9.922, 5.84], [7.762, 0.319, 10.436], [1.628, 7.661, 5.659], [3.351, 6.837, 13.396], [7.104, 1.718, 10.853], [0.986, 2.712, 8.487], [5.941, 8.342, 8.987], [6.418, 5.698, 6.386], [5.719, 9.681, 8.058], [3.663, 1.028, 11.168], [9.907, 1.778, 14.123], [4.353, 1.982, 8.065], [0.433, 1.247, 6.003], [5.031, 0.62, 5.956], [8.786, 10.09, 6.393], [8.718, 8.384, 13.214], [5.311, 8.161, 10.453], [5.2, 9.718, 12.438], [1.553, 7.498, 8.897], [9.752, 8.802, 6.13], [9.444, 0.815, 5.541], [1.853, 4.984, 5.564], [1.534, 4.522, 12.603], [10.374, 5.254, 10.006], [5.73, 8.272, 12.048], [1.629, 1.884, 9.732], [2.036, 3.002, 12.192], [10.271, 0.277, 13.853], [6.101, 2.196, 9.694], [0.121, 3.906, 9.134], [8.699, 10.322, 8.008], [7.545, 8.401, 9.295], [8.629, 7.97, 14.807], [3.603, 6.242, 14.88], [0.226, 6.596, 9.207], [3.68, 3.412, 10.234], [2.088, 3.343, 7.498], [0.81, 5.113, 11.295], [8.587, 9.692, 9.522], [4.838, 2.996, 9.182], [8.083, 3.019, 10.924], [6.243, 4.954, 10.702], [5.295, 6.881, 6.529], [7.264, 8.082, 12.492], [7.383, 0.26, 23.762], [7.055, 9.01, 21.949], [4.28, 5.475, 19.59], [6.917, 0.549, 18.458], [8.25, 5.255, 18.326], [9.824, 0.265, 23.711], [4.526, 9.016, 21.753], [0.48, 5.827, 18.002], [4.326, 2.221, 19.721], [0.692, 3.76, 22.238], [2.132, 3.759, 23.764], [4.573, 7.264, 23.711], [8.528, 5.51, 23.338], [5.503, 2.102, 18.026], [7.383, 3.76, 23.766], [1.805, 2.01, 21.95], [9.9, 1.867, 19.54], [7.021, 7.044, 18.475], [7.003, 0.251, 16.477], [4.084, 7.555, 16.332], [2.745, 0.663, 16.225], [2.133, 0.259, 23.764], [8.133, 2.35, 18.616], [8.551, 0.07, 19.482], [0.605, 1.749, 17.986], [7.055, 2.011, 21.95], [3.277, 5.509, 23.339], [3.278, 9.008, 23.338], [5.942, 3.761, 22.239], [3.313, 8.803, 17.899], [9.794, 5.588, 19.574], [9.684, 8.96, 19.618], [1.805, 9.01, 21.949], [3.19, 3.78, 19.425], [5.723, 7.236, 20.063], [0.579, 9.054, 18.045], [0.026, 3.751, 20.061], [1.637, 7.48, 16.259], [5.722, 3.746, 20.132], [3.221, 7.303, 19.966], [3.298, 6.041, 17.745], [6.893, 3.775, 17.844], [0.691, 0.26, 22.238], [8.529, 2.01, 23.339], [9.824, 3.765, 23.708], [9.778, 2.017, 21.754], [8.497, 7.309, 19.867], [7.383, 7.26, 23.763], [0.692, 7.26, 22.236], [8.528, 9.01, 23.338], [2.132, 7.258, 23.762], [9.776, 9.019, 21.752], [9.776, 5.519, 21.752], [4.478, 9.036, 19.617], [0.522, 7.295, 20.1], [0.498, 0.169, 20.129], [1.839, 7.312, 18.446], [1.805, 5.509, 21.949], [1.861, 0.235, 17.9], [5.942, 7.26, 22.238], [8.58, 8.319, 17.466], [5.942, 0.259, 22.237], [4.238, 9.079, 15.161], [7.055, 5.509, 21.952], [9.824, 7.265, 23.708], [3.269, 0.475, 19.306], [3.278, 2.009, 23.34], [4.527, 2.016, 21.755], [4.573, 3.764, 23.71], [4.573, 0.262, 23.71], [4.526, 5.519, 21.754], [6.988, 3.5, 15.951], [2.599, 10.046, 14.482], [5.678, 0.363, 20.125], [6.074, 7.32, 16.521], [-0.156, 8.294, 16.158], [7.231, 8.845, 16.055], [8.74, 3.675, 14.072], [5.184, 1.583, 15.654], [6.117, 9.082, 18.388], [9.982, 7.675, 12.56], [4.109, 5.911, 10.333], [4.813, 7.093, 12.666], [5.733, 5.417, 18.188], [1.771, 4.876, 16.163], [6.137, 1.592, 12.193], [8.921, 10.006, 13.278], [3.923, 1.036, 13.721], [0.856, 8.75, 11.646]]}, "run_times": ["melt and quench of 2 cells with the learned potential PET-MAD, 64 runs (162 atoms): 1,805 to 4,701 s each on 4 vCPUs (AMD EPYC, Intel Xeon).", "r²SCAN relaxation, 128 runs (162 atoms): 118 to 1,779 s each on 16 vCPUs (AMD EPYC, Intel Xeon).", "HSE06 single point, 4 runs (162 atoms): 430 to 992 s each on 16 vCPUs (AMD EPYC, Intel Xeon)."]}